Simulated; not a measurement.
{"formula": "Ba4LaIn5", "space_group": "P4/mmm", "property": "electric field gradients and quadrupole couplings", "method": {"name": "r²SCAN", "program": "dft", "known_error": "These runs use the DFT code's usual PAW data, as the ground state did."}, "notes": ["The gradients are for atoms at rest. Vzz is the tensor's principal value of largest size. A coupling is the size of eQVzz/h, for the isotope's tabulated quadrupole moment Q (Stone, IAEA, INDC(NDS)-0833, 2021). A site's number counts its element's sites in the structure's order.", "Spin–orbit coupling is left out, which can move the gradients at and beside In. In our tests it moved some heavy elements' by next to nothing, and Bi's in Bi₂Se₃ by over half.", "The gradients are those of the magnetic state, whose order, uneven filling of the orbitals or slight distortion can give a site a gradient or an asymmetry that the structure's symmetry forbids. Where it makes a site's atoms differ, the largest is given. An NQR line leaves out the hyperfine field of that order, which would split it."], "caution": "Some of these results are doubtful; see the notes after them.", "structure": {"cell": {"a": 4.201, "c": 21.099}, "sites": [["Ba", "2g", 0, 0, 0.1899], ["Ba", "2g", 0, 0, 0.3975], ["La", "1a", 0, 0, 0], ["In", "1d", 0.5, 0.5, 0.5], ["In", "2h", 0.5, 0.5, 0.0807], ["In", "2h", 0.5, 0.5, 0.296]], "relaxed_in": "r²SCAN", "starting_structure": "a calculated one from the Alexandria database"}, "values": {"sites": {"Ba1": {"Vzz_1e21_V_per_m2": -2.64, "asymmetry": 0.0, "isotope": "137Ba", "quadrupole_coupling_size_MHz": 15.1, "highest_NQR_line_MHz": 7.53}, "Ba2": {"Vzz_1e21_V_per_m2": -0.93, "asymmetry": 0.0, "isotope": "137Ba", "quadrupole_coupling_size_MHz": 5.28, "highest_NQR_line_MHz": 2.64}, "La": {"Vzz_1e21_V_per_m2": 10.6, "asymmetry": 0.0, "isotope": "139La", "quadrupole_coupling_size_MHz": 53.0, "highest_NQR_line_MHz": 11.4}, "In1": {"Vzz_1e21_V_per_m2": 0.88, "asymmetry": 0.0, "Vzz_axis": "along c", "isotope": "115In", "quadrupole_coupling_size_MHz": 16.5, "highest_NQR_line_MHz": 2.75}, "In2": {"Vzz_1e21_V_per_m2": 2.12, "asymmetry": 0.0, "Vzz_axis": "along c (towards a neighbouring In)", "isotope": "115In", "quadrupole_coupling_size_MHz": 39.6, "highest_NQR_line_MHz": 6.6}, "In3": {"Vzz_1e21_V_per_m2": -2.29, "asymmetry": 0.0, "Vzz_axis": "along c", "isotope": "115In", "quadrupole_coupling_size_MHz": 42.8, "highest_NQR_line_MHz": 7.14}}}, "ground_state": {"method": "r²SCAN", "program": "dft", "energy_above_hull_meV_per_atom": 53, "magnetic_order": "antiferromagnetic"}, "notes_on_the_results": {"notes": ["At In2, a coarser mesh of k-points changes the gradient by 5%.", "By Löwdin's projections in the DFT code, In1's p orbital along the axis of Vzz holds 0.65 electrons, and the two across it 0.66 each on average; In2's p orbital along the axis of Vzz holds 0.67 electrons, and the two across it 0.72 each on average; In3's p orbital along the axis of Vzz holds 0.70 electrons, and the two across it 0.66 each on average. These counts move charge from anions to cations, so they compare only between sites with like neighbours, and to about 0.03 electron. In our tests an imbalance of under 0.2 electron followed the gradient poorly.", "At Ba1, Ba2 and La, a coarser mesh of k-points may change the gradient by up to a quarter, or by 0.04 × 10²¹ V/m² where it is small.", "The remaining notes are on the crystal's structure and ground state.", "Only some starts reach its moments, and DFT often gives such a metal moments that the real one lacks, so this one's may not be real."]}, "run_times": {"this_property": ["r²SCAN single point with electric field gradients (20 atoms, 256 k-points, spin-polarised): 93 s on 16 vCPUs (Intel Xeon).", "r²SCAN single point with electric field gradients on a coarser k-mesh as a check (20 atoms, 144 k-points, spin-polarised): 6.0 min on 4 vCPUs (Intel Xeon).", "r²SCAN single point, 2 runs (20 atoms, 144 k-points, spin-polarised): 2.5 to 2.9 min each on 16 vCPUs (AMD EPYC).", "Together these used 2.3 vCPU-hours."]}}